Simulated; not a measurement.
{"fragment": "CH3C(CH)O", "formula": "C3H4O", "face": "NiSi(111)", "about": "Part of a network of reactions for the thermal atomic layer deposition of NiSi on itself. The slab was cut from the crystal at rev-vdW-DF2's lattice (a = 5.156, b = 3.364, c = 5.600 Å), and is 8.2 Å thick, with its lowest 57% of atoms held and Ni and Si outermost. In rev-vdW-DF2 it had the lowest surface energy, by only 1 to 3%, of 39 endings of 9 low-index faces that aren't polar, each in its smallest cell, at chemical potentials midway between those of the film's equilibria with its two neighbouring solids. In rev-vdW-DF2's tests of this slab with Cl, CO and an adatom, a finer k-mesh than the energies' moved an energy of adsorption by up to 0.01 eV (0.8%), a wider cell (where the site was the same) by 0.009 eV (0.7%), and more held layers by 0.03 eV (2.3%), where the percentages are of those energies' mean size.", "method": "Plane-wave PAW DFT. rev-vdW-DF2 made the structures and vibrations, from starts that learned potentials proposed, and r²SCAN+rVV10, optB88-vdW and RPBE are single points on those structures. optB88-vdW is close kin to rev-vdW-DF2, so their agreement shows little, and RPBE has no dispersion, so it binds large fragments too weakly. A star marks what is adsorbed. Each fragment is alone in its cell on a clean face, where a film that grows is crowded and rough. Energies are electronic, with no zero-point energy unless they say so. The slab is Ni42Si48, with its lowest 51 atoms held, in a cell of 1.16 nm² by 25 Å, with a dipole correction. Its k-mesh is 2×2 shifted for structures and 3×3 shifted for energies, which are extrapolated from a Gaussian smearing of 0.2 eV. Each energy had a search for lower electronic states. rev-vdW-DF2's also tested for a magnet, and the other methods have spin only where it found one. Free molecules and solids were relaxed in rev-vdW-DF2 too, in cells and meshes of their own, and each method has one cutoff for them and the slab. Atoms count as bonded within 1.22 times the sum of their covalent radii plus 0.1 Å, and hollows of different stacking aren't told apart. Wavenumbers are with the slab held still, so by the reduced mass the stretch of a bond to one of its atoms is too low, by up to about half where that atom is much the lighter.", "search": "The learned potential PET-MAD relaxed 112 starts, which were made by docking it at random sites. It then tried 64 changes to the lowest. Another learned potential relaxed 144 more starts. DFT relaxed 5 of the proposed structures.", "known_errors": ["Against 9 binding energies of H, O and small molecules on Ru, Rh and Ir, derived from measurements, the mean absolute error was 0.33 eV (29% of the mean size) in rev-vdW-DF2, 0.49 (43%) in r²SCAN+rVV10, 0.33 (29%) in optB88-vdW and 0.29 (25%) in RPBE. In rev-vdW-DF2, all of them were too strong. RPBE's error is mostly that of NH₃ and two alkanes, which it binds too weakly or not at all. In rev-vdW-DF2, 7 differences between them of over 0.2 eV (0.61 on average) were 25% off, and 100% had the right sign. So rev-vdW-DF2 missed our pass mark (0.2 eV and 25%, with differences under 50% off and 85% right in sign). Trends between faces are barely tested. No measured case had a halogen, a precursor or a large ligand, or was on Mo or a compound.", "A random 75 early fragments were searched again, about three times as hard and from another seed. In rev-vdW-DF2 that found a state over 0.1 eV lower (3% of a mean formation energy) in 6 of them, by at most 0.8 eV. The larger ones among them had had about 50 to 65 starts on PET-MAD, where later ones have 112."], "formation_energy_eV": {"reaction": "3 CH4(g) + H2O(g) → CH3C(CH)O* + 5 H2(g)", "rev-vdW-DF2": 1.61, "r²SCAN+rVV10": 1.74, "optB88-vdW": 1.53, "RPBE": 2.78, "range": "1.25 eV, 65% of their mean size (0.21 eV without RPBE)", "signs": "agree"}, "in_rev-vdW-DF2": {"bonded": "C to 2 Si; O to 1 Si", "bonds_to_the_slab_Å": {"C1–Si(s)": [1.95, 2.08], "O8–Si(s)": [1.75]}, "own_bonds_Å": {"C1–H2": 1.1, "C1–C3": 1.42, "C3–C4": 1.49, "C4–H5": 1.09, "C4–H6": 1.1, "C4–H7": 1.1, "C3–O8": 1.32}, "bader_charge_e": -1.5, "bader_charges_e": {"C1": -1.0, "H2": 0.05, "C3": 0.65, "C4": 0.03, "H5": 0.03, "H6": 0.05, "H7": 0.04, "O8": -1.34}, "work_function_eV": {"clean": 4.92, "with_it": 4.19}, "largest_move_of_a_slab_atom_Å": 0.17, "poses_and_their_eV_above_it_on_the_structures_mesh": [["C to 2 Si; O to 1 Si", 0.0], ["C to 1 Ni and 1 Si; O to 1 Si", 0.18], ["C to 1 Si; O to 1 Si", 0.23], ["C to 1 Si; O to 1 Si", 0.33]], "structure_Å": "C1 0.00 0.00 1.22; H2 -0.79 -0.50 1.79; C3 0.66 1.00 1.98; C4 0.19 1.39 3.34; H5 -0.57 0.70 3.73; H6 -0.24 2.41 3.29; H7 1.05 1.43 4.03; O8 1.67 1.72 1.55; Si(s) -0.88 1.08 -0.32; Si(s) 0.89 -1.04 -0.17; Si(s) 2.35 1.74 -0.06"}, "run_times": ["a search for a fragment's poses with the learned potential PET-MAD (98 atoms): 598 s on 16 vCPUs (AMD EPYC).", "relaxations with a learned potential, and not DFT (98 atoms): 32 s on one shared H100.", "rev-vdW-DF2 relaxation of a slab, 6 runs (90 to 98 atoms): 40 to 405 s each on 16 vCPUs (AMD EPYC).", "rev-vdW-DF2 single point on a slab, with a search for lower electronic states, 3 runs (90 to 98 atoms): 27 to 398 s each on 16 vCPUs (AMD EPYC).", "r²SCAN+rVV10 single point on a slab, with a search for lower electronic states, 2 runs (90 to 98 atoms): 126 to 211 s each on 16 vCPUs (AMD EPYC, Intel Xeon).", "optB88-vdW single point on a slab, with a search for lower electronic states, 2 runs (90 to 98 atoms): 44 to 48 s each on 16 vCPUs (AMD EPYC).", "RPBE single point on a slab, with a search for lower electronic states, 2 runs (90 to 98 atoms): 29 to 60 s each on 16 vCPUs (AMD EPYC).", "rev-vdW-DF2 force constants of an adsorbate by finite differences in the DFT code, 2 runs (98 atoms): 426 to 482 s each on 16 vCPUs (AMD EPYC)."]}